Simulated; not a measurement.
{"formula": "MgCr3O9", "space_group": "Cc", "property": "surface energy and band edges", "of": {"face": "(3 1 -1)", "terminations": ["half a plane of O, with 2 O at 1.07 Å, Cr at 1.27 Å, O at 1.61 Å, CrO2 at 1.94 Å and O at 2.25 Å beneath it as cut", "O, with O at 0.73 Å, CrO at 1.55 Å, O at 1.70 Å, Cr at 1.81 Å, O at 1.97 Å, half a plane of O at 2.11 Å and Mg at 2.47 Å beneath it as cut"]}, "method": {"name": "r²SCAN+U (U = 1 eV on Cr) on a slab", "program": "dft"}, "notes": ["The cut isn't flat, but goes round some atoms.", "The cut breaks 5.8 Mg–O (2.05 to 2.12 Å) and 1.0 Cr–O (1.82 Å) bonds per nm², for the two new faces together.", "The slab's two sides differ, so its energy and stress are their means, and any pair of numbers is in the order of the terminations.", "With a U, the d or f electrons at a face may have several states, and no other was sought.", "The slab is bare and stoichiometric. A learned potential (PET-OMat) chose its cut.", "The remaining notes are on the crystal's structure and ground state.", "r²SCAN+U can choose the wrong magnetic order, or give one to a crystal that really has none."], "caution": "Some of these results are doubtful; see the notes after them.", "structure": {"cell": {"a": 14.083, "b": 6.936, "c": 10.163, "beta": 126.91}, "sites": [["Mg", "4a", 0, 0.2337, 0], ["Cr", "4a", 0.1297, 0.4167, 0.8209], ["Cr", "4a", 0.2606, 0.0494, 0.7687], ["Cr", "4a", 0.3686, 0.3981, 0.6799], ["O", "4a", 0.0296, 0.342, 0.8394], ["O", "4a", 0.0873, 0.4638, 0.1574], ["O", "4a", 0.1438, 0.0447, 0.1061], ["O", "4a", 0.2301, 0.4429, 0.4925], ["O", "4a", 0.2238, 0.2151, 0.8529], ["O", "4a", 0.3397, 0.1154, 0.4012], ["O", "4a", 0.3443, 0.1567, 0.7219], ["O", "4a", 0.3878, 0.4639, 0.3212], ["O", "4a", 0.4733, 0.3916, 0.659]], "relaxed_in": "r²SCAN+U (U = 1 eV on Cr)", "starting_structure": "a calculated one from the Alexandria database", "slab": {"atoms": 130, "thickness_A": 19.2, "surface_cell": {"a": 8.88, "b": 12.3, "gamma": 109.4}}}, "values": {"mean_surface_energy_J_per_m2": null, "ionisation_energy_eV": null, "electron_affinity_eV": null}, "ground_state": {"method": "r²SCAN+U", "program": "dft", "energy_above_hull_meV_per_atom": 113, "magnetic_order": "antiferromagnetic"}, "notes_on_the_results": {"notes": ["Those differ slightly, which adds to the error of any difference between the runs, and can by itself fail a check.", "As cut, the slab has an electric field inside, from a polar cut or from charge that passes between its sides, and it wasn't relaxed. Another termination of this face needn't have one. Such a field tilts a slab's levels, and makes its energy depend on its thickness. So its figures are unreliable, and none is given as a value.", "The remaining notes are on the crystal's structure and ground state.", "In our tests on oxides of tetravalent or pentavalent Cr, so narrow a gap in r²SCAN with a U was typically a quarter of HSE06's. So it may be several times too narrow, though the only one that we could set against measurement was too wide."], "on_the_method": {"known_error": "None applies, since it gives no value."}}, "run_times": {"this_property": ["The learned potential PET-OMat, first guess at the structure, which DFT may not use (26 atoms): 19 s on 4 vCPUs (Intel Xeon).", "The learned potential PET-OMat, screening and relaxations of candidate slabs, 5 runs: from 2.8 min (at most 96 atoms, 1 face) to 11 min (at most 96 atoms, 12 faces) on 16 vCPUs, summing to 26 min.", "r²SCAN+U single point, 11 runs (spin-polarised): from 28 s (26 atoms, 108 k-points) to 13 min (130 atoms, 12 k-points, cell with vacuum) on 16 vCPUs, summing to 38 min.", "r²SCAN+U relaxation in a fixed cell, 5 runs (spin-polarised): from 1.7 min (26 atoms, 108 k-points, 8 steps) to 17 min (130 atoms, 6 k-points, cell with vacuum, 10 steps) on 16 vCPUs, summing to 28 min.", "r²SCAN+U single point, 4 runs (130 atoms, spin-polarised, cell with vacuum): from 2.6 h to 3.7 h (both of those: 12 k-points) on 32 vCPUs, summing to 13 h.", "r²SCAN+U single point, out of memory (130 atoms, 35 k-points, spin-polarised, cell with vacuum): 24 s on 32 vCPUs (Intel Xeon).", "r²SCAN+U single point with band energies, 3 runs (spin-polarised): from 9 s (26 atoms, 18 k-points, bands at 1 k-point) to 15 min (130 atoms, 12 k-points, bands at 17 k-points, cell with vacuum) on 16 vCPUs, summing to 16 min.", "HSE06 single point (26 atoms, 18 k-points, spin-polarised): 64 s on 16 vCPUs (Intel Xeon).", "HSE06 single point (78 atoms, 6 k-points, spin-polarised, cell with vacuum): 5.8 h on 32 vCPUs (Intel Xeon).", "r²SCAN+U single point, with its SCF unconverged (130 atoms, 12 k-points, spin-polarised, cell with vacuum): 2.4 h on 32 vCPUs (Intel Xeon).", "Together these used 704 vCPU-hours.", "These runs were for 5 cuts of its faces together."]}}